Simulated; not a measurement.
{"formula": "C11H11ClN2O6S", "space_group": "P-1", "property": "spin–orbit splittings at the band edges", "method": {"name": "r²SCAN with spin–orbit coupling", "program": "dft", "known_error": "In our tests on 11 semiconductors with no atom heavier than tellurium, r²SCAN's split-off energies were typically 5% under the measured ones (in Carrier and Wei, arXiv:cond-mat/0403409), while its gaps are usually too narrow, and its spin splittings have had only one test against measurement (Sakano et al., arXiv:1205.3005)."}, "notes": ["The bands, and so the gap, were made self-consistent with spin–orbit coupling, with no atom moved.", "The crystal has an inversion, which with time reversal keeps every level twofold, so no band's spins are split.", "Coordinates of k are in the reciprocal axes of the conventional cell.", "The remaining notes are on the crystal's structure and ground state.", "In a crystal of molecules, the gap in r²SCAN+rVV10 was typically 35 to 45% narrower than by G₀W₀ in our tests."], "caution": "The crystal's structure or ground state is in some doubt; see the notes after the results.", "structure": {"cell": {"a": 5.465, "b": 7.503, "c": 15.888, "alpha": 81.82, "beta": 80.71, "gamma": 76.01}, "sites": [["C", "2i", -0.0288, 0.2358, 0.4663], ["C", "2i", 0.0896, 0.6897, 0.0684], ["C", "2i", 0.0861, 0.9199, 0.1603], ["C", "2i", 0.154, 0.7555, 0.6718], ["C", "2i", 0.1756, 0.8164, 0.5844], ["C", "2i", 0.1478, 0.9845, 0.8643], ["C", "2i", 0.1451, 0.2138, 0.9549], ["C", "2i", 0.1538, 0.4069, 0.3451], ["C", "2i", 0.141, 0.3477, 0.431], ["C", "2i", 0.2034, 0.755, 0.1263], ["C", "2i", 0.2664, 0.0502, 0.9207], ["H", "2i", -0.0475, 0.1913, 0.5345], ["H", "2i", 0.0188, 0.3998, 0.2324], ["H", "2i", 0.1838, 0.5616, 0.0419], ["H", "2i", 0.1752, 0.9705, 0.2056], ["H", "2i", 0.2328, 0.2656, 1], ["H", "2i", 0.3086, 0.9024, 0.5584], ["H", "2i", 0.273, 0.4979, 0.3121], ["H", "2i", 0.2568, 0.3908, 0.4699], ["H", "2i", 0.4155, 0.8908, 0.6941], ["H", "2i", 0.3848, 0.6785, 0.145], ["H", "2i", 0.4503, 0.9733, 0.9369], ["O", "2i", 0.1339, 0.6387, 0.8592], ["O", "2i", 0.1642, 0.212, 0.6525], ["O", "2i", 0.4028, 0.9372, 0.3458], ["O", "2i", 0.4127, 0.3125, 0.7378], ["O", "2i", 0.5145, 0.6306, 0.4132], ["O", "2i", 0.447, 0.2788, 0.1538], ["N", "2i", 0.009, 0.3541, 0.2963], ["N", "2i", 0.3038, 0.8005, 0.7232], ["S", "2i", 0.2936, 0.768, 0.8292], ["Cl", "2i", 0.413, 0.2415, 0.6579]], "relaxed_in": "r²SCAN+rVV10", "starting_structure": "a measured one from the Crystallography Open Database"}, "values": {"r²SCAN_gap_without_the_coupling_eV": 3.46, "r²SCAN_gap_with_the_coupling_eV": 3.46, "valence_top_at": "zone-boundary point k = (0, 0.5, 0)", "conduction_bottom_at": "near k = (0.54, 0.37, 0.13)", "valence_spin_splitting_meV": 0, "valence_spin_splitting_coefficient_α_eV_Å": 0, "conduction_spin_splitting_meV": 0, "conduction_spin_splitting_coefficient_α_eV_Å": 0}, "ground_state": {"method": "r²SCAN+rVV10", "program": "dft", "energy_above_hull_meV_per_atom": 489, "magnetic_order": "none"}, "notes_on_the_results": {"notes": ["Without the coupling, neither edge is a threefold level that lies clear of the other bands, so no split-off energy is given.", "The remaining notes are on the crystal's structure and ground state.", "The crystal's relaxation moved far from the starting structure.", "Its volume ends 6% smaller than in the measured structure from which it began. The calculation leaves out thermal and zero-point expansion."]}, "run_times": {"this_property": ["r²SCAN single point, 2 runs (64 atoms): 8 s (18 k-points) and 37 s (80 k-points) on 16 vCPUs.", "r²SCAN single point with band energies, 2 runs (64 atoms, 18 k-points): 25 s (bands at 61 k-points) and 32 s (bands at 72 k-points) on 16 vCPUs.", "r²SCAN+SOC single point with band energies (64 atoms, 18 k-points, with a search for the band edges over many further k-points): 34 s on 16 vCPUs (AMD EPYC).", "Together these used 36 vCPU-minutes."]}}